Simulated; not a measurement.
{"formula": "BaMgSi2", "space_group": "Pnma", "property": "orbital make-up of the electronic states", "method": {"name": "r²SCAN, with Löwdin's projections of the states", "program": "our DFT code", "known_error": "In our tests on 61 crystals, our DFT code and VASP agreed within 0.05 eV on a centre and 1 point on a share nine times in ten, but another choice of orbitals often changes a share by 10 to 60% of itself, and typically moves a centre by 0.1 eV, or by 0.3 for an early metal's d and 0.7 for a metal's p."}, "notes": ["Our DFT code projects the states on free atoms' orbitals, made orthogonal by Löwdin's method, and our own script averages over energy, so counts and shares are approximate.", "A shell's centre is the mean energy of the middle 80% of its filled states, over all its element's atoms, and its marks are the means around their 10% and 90% points. Its count includes its share of the bonds, so a formally empty shell has one too.", "Energies are from the Fermi level, and states are counted down to −17 eV. A shell may have gaps between its marks, so its centre is a mean and needn't be a level. Weight in a distant band can pull a mark far out, and the centre too.", "Densities of states are of both spins, and are converged to about 5%, except beside narrow peaks and in dips. Those at the Fermi level are averaged over about 0.1 eV, so beside a steep edge they take in its tail.", "The rest of the states lies in shells that aren't named, such as most elements' outer s, or in no orbital, as between the atoms. Most metals' empty p shells aren't projected on, so their neighbours' counts and shares take in part of that weight.", "The empty d shell of Ba is projected on for the shares, and not for the counts.", "The d shell of Ba is wide enough to take in part of the neighbours' states, so its weight at the Fermi level can be too high.", "These states are calculated without spin–orbit coupling, which would split Ba 5p."], "values": {"filled_shells": {"Ba 5p": {"electrons_per_atom": 6.0, "centre_eV": -13.71, "lower_mark_eV": -14.0, "upper_mark_eV": -12.8}, "Si 3p": {"electrons_per_atom": 3.6, "centre_eV": -2.86, "lower_mark_eV": -7.0, "upper_mark_eV": -1.0}}, "states_at_the_fermi_level_per_eV_per_atom": 0.18, "mean_states_per_eV_per_atom_in_ranges_from_the_fermi_level": {"−1.5 to 0 eV": 0.32, "−0.3 to 0 eV": 0.17, "0 to 0.3 eV": 0.24, "0 to 1.5 eV": 0.4}, "shares_at_the_fermi_level_percent": {"Si 3p": 48, "Ba 5d": 34, "the rest": 18}, "states_at_the_fermi_level_per_eV_per_atom_of_its_element": {"Ba 5d": 0.25, "Si 3p": 0.18}}, "structure": {"cell": {"a": 14.944, "b": 4.548, "c": 11.614}, "sites": [["Ba", "4c", 0.0619, 0.25, 0.244], ["Ba", "4c", 0.3033, 0.25, 0.4869], ["Mg", "4c", 0.0602, 0.25, 0.5607], ["Mg", "4c", 0.3149, 0.25, 0.1903], ["Si", "4c", 0.0282, 0.25, 0.9678], ["Si", "4c", 0.1093, 0.25, 0.7936], ["Si", "4c", 0.2738, 0.25, 0.7871], ["Si", "4c", 0.3701, 0.25, 0.9608]], "relaxed_in": "r²SCAN", "starting_structure": "a calculated one from the Alexandria database"}, "ground_state": {"method": "r²SCAN", "program": "our DFT code", "energy_above_hull_meV_per_atom": 8, "magnetic_order": "none"}, "notes_on_the_results": {"notes": ["Within 1.5 eV of the Fermi level the density of states, per eV and atom and averaged over about 0.1 eV, is highest (0.55) at the lower end of that range. Within 1.5 eV of the Fermi level it is lowest (0.16) at −0.10 eV."]}, "run_times": {"this_property": ["Our DFT code, r²SCAN single point with density of states, 2 runs (32 atoms, 72 k-points, 450-point k-mesh for the density of states): 1.8 to 2.0 min each on 16 vCPUs (AMD EPYC).", "Of these, the runs added for the analysis of the shells (methods run: r²SCAN) used 33 vCPU-minutes.", "Of these, the runs added for the analysis of the Fermi level (methods run: r²SCAN) used 29 vCPU-minutes.", "A calculation may also rest on runs that weren't added for it."]}}